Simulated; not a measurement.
{"formula": "YGaTe3", "space_group": "Ama2", "property": "spin–orbit splittings at the band edges", "method": {"name": "r²SCAN with spin–orbit coupling", "program": "dft", "known_error": "In our tests on 11 semiconductors with no atom heavier than tellurium, r²SCAN's split-off energies were typically 5% under the measured ones (in Carrier and Wei, arXiv:cond-mat/0403409), while its gaps are usually too narrow, and its spin splittings have had only one test against measurement (Sakano et al., arXiv:1205.3005)."}, "notes": ["The bands, and so the gap, were made self-consistent with spin–orbit coupling, with no atom moved.", "Coordinates of k are in the reciprocal axes of the conventional cell.", "The remaining notes are on the crystal's structure and ground state.", "Without spin–orbit coupling, a narrow gap in r²SCAN+rVV10 of a compound of Sb, Te, Hg or Tl can be too wide as well as too narrow.", "With spin–orbit coupling a gap in r²SCAN+rVV10 is usually too narrow, so it needn't be nearer the real one than the gap without."], "structure": {"cell": {"a": 4.266, "b": 23.641, "c": 7.068}, "sites": [["Y", "4b", 0.25, 0.168, 0], ["Ga", "4b", 0.25, 0.3784, 0.0747], ["Te", "4b", 0.25, 0.0687, 0.7189], ["Te", "4b", 0.25, 0.2769, 0.2401], ["Te", "4b", 0.25, 0.3959, 0.7139]], "relaxed_in": "r²SCAN+rVV10", "starting_structure": "a guess, made by putting other elements into a known structure and scaling its cell"}, "values": {"r²SCAN_gap_without_the_coupling_eV": 0.68, "r²SCAN_gap_with_the_coupling_eV": 0.5, "valence_top_at": "near k = (0, 0.03, 0.01)", "conduction_bottom_at": "near k = (0.01, 1, 0)", "valence_spin_splitting_meV": 2, "valence_spin_splitting_coefficient_α_eV_Å": 0.14, "conduction_spin_splitting_meV": 13, "conduction_spin_splitting_coefficient_α_eV_Å": 0.55}, "ground_state": {"method": "r²SCAN+rVV10", "program": "dft", "energy_above_hull_meV_per_atom": 55, "magnetic_order": "none"}, "notes_on_the_results": {"notes": ["Without the coupling, neither edge is a threefold level that lies clear of the other bands, so no split-off energy is given.", "Spins at the valence edge: the band's two branches lie 2.4 meV apart. The edge lies 0.012 Å⁻¹ from Γ, where time reversal makes them meet, and under 1 meV higher than the band there. Near Γ they part by 2αk, with a linear coefficient α of 0.14 eV Å along [0 1 0], 0.11 along [1 0 0], and next to nothing at right angles to both. The spins turn the opposite way to k as k goes round the point, in Dresselhaus's pattern. Their component along any one axis makes up at most 54% of their squared length, with each direction of k weighted by its splitting squared. Rashba's pattern makes up 0% of the spins' squared length, with the same weights.", "Spins at the conduction edge: the band's two branches lie 13 meV apart. The edge lies 0.012 Å⁻¹ from the zone-boundary point k = (0, 1, 0), where time reversal makes them meet, and 3.1 meV lower than the band there. Near that point they part by 2αk, with a linear coefficient α of 0.55 eV Å along [1 0 0] and next to nothing across it. The spins keep mostly to one axis, along [0 1 0]. Their component along it makes up 100% of their squared length, with each direction of k weighted by its splitting squared. Rashba's pattern makes up 51% of the spins' squared length, with the same weights."]}, "run_times": {"this_property": ["r²SCAN single point, 2 runs (10 atoms): 14 s (32 k-points) and 23 s (112 k-points) on 4 vCPUs (AMD EPYC).", "r²SCAN single point with band energies (10 atoms, 60 k-points, bands at 91 k-points): 20 s on 16 vCPUs (AMD EPYC).", "r²SCAN single point with band energies (10 atoms, 60 k-points, bands at 8 k-points): 26 s on 4 vCPUs (AMD EPYC).", "r²SCAN+SOC single point with band energies (10 atoms, 48 k-points, with a search for the band edges over many further k-points): 81 s on 16 vCPUs (AMD EPYC).", "Together these used 31 vCPU-minutes."]}}